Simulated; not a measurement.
{"what": "The passage of one Sb atom through monolayer 1T-ZrS₂ with one S vacancy in the upper face.", "series": ["Metals through monolayer 1T-ZrS₂ with one S vacancy in the upper face (the metal changes)", "Sb through openings in monolayer 1T-ZrS₂ (the opening changes)", "Sb through sheets with one chalcogen vacancy in the upper face (the sheet changes)"], "method": "Plane-wave PAW DFT in our DFT code, with a smooth cutoff about 330 eV, Gaussian smearing of 0.01 eV, a dipole correction and a search for lower electronic states at each minimum and top. Structures, and every value that names no other method, are from r²SCAN+rVV10 on Γ alone, at its own lattice constant. The values of HSE06+rVV10, rev-vdW-DF2, RPBE are single points at those structures, and not their own minima or saddles. HSE06's rVV10 has our DFT code's own fitted damping. RPBE has no dispersion. Each value under energies includes the change that r²SCAN+rVV10 gave on a Γ-centred 3×3 k-mesh. The periodic cell is neutral, with one guest, and the sheet free-standing, with no substrate, metal film or field. Energies are static, with no zero-point or thermal terms, and with collinear spin and no spin–orbit coupling.", "search": "The learned potential PET-MAD-S 1.6 proposed the structures: it dropped the atom on up to ten spots of each face (or of one, where they're alike) and put it at 16 random places in the sheet, all within 2.7 Å of the defect's middle, and relaxed 6 ways through, of which 2 had their minima relaxed in DFT. The minima and tops given here were then relaxed in r²SCAN+rVV10, with every atom free and the cell fixed, the tops by a climbing elastic band. The atom was also dropped into the widest channel in r²SCAN+rVV10 itself. The path is the lowest over all those hops, which may be joined through copies by symmetry. Hops that looked far lower than the highest weren't climbed. No path was tried on which the atom stays behind in place of one of the sheet's, so a lower route may exist.", "lab_check": "The barriers are unchecked, as we found no measured one for a metal's passage through a known opening. Against related measurements, mostly on supported sheets or bulk crystals, r²SCAN+rVV10 missed two of our marks. Taking a top under the free atom's energy plus 0.3 eV as passable, it gave 4 of 5 reported outcomes (3 of them inferred with DFT's help), but not the only one that was blocked, Au at bilayer silica. For K on graphene it gave a binding 46% (0.46 eV) stronger, and a height just over 7% lower, than those on graphite, against marks of 25% and 7%. It met our marks on 6 bond lengths in graphene's holes (1.2% off on average; 4 are EXAFS fits of N-doped carbon powders) and on adatoms' sites and magnetism (5 of 6 right, but not Co's site).", "known_errors": "The search can miss a lower path or minimum. A second one, with other random starts and twice the effort, moved 5 of 58 random cases' barriers by over 0.1 eV: one down by 0.4 eV (53%), and four up by 8 to 14%. Another learned potential led DFT to a barrier over 0.1 eV lower in 2 of 27 (by 4 to 5%), and to such a deeper minimum in 1 of 28 (by 7% of its binding). Cells about twice as large moved 10 barriers by 0.05 eV on average (1.5% of their mean, but 45% of the smallest), and their binding energies by up to 7%, though the cases that depend most on the k-mesh weren't among them. In 4 cases VASP, on the same structures, differed by up to 0.02 eV in the barrier (at most 8%) and up to 0.13 eV in the binding energy (29% of that one).", "definitions": "A minimum counts if the guest has pulled none of the sheet's atoms from its place and lies within 3.5 Å of the defect's axis, or else only where no other was found. A landing is the lowest such one that an atom dropped from that side relaxed into, which can lie within the sheet, or at which the proposed paths stopped at over 1.9 Å from the middle on that side, if the way from there has the same top. A barrier is the path's top over that landing, so it leaves out the energy to get away again afterwards. The binding energy is the free atom's and the empty sheet's, less that of the deepest minimum that counts, which needn't lie on the path. A height is over the sheet's middle plane, as that lies about the atom. The solid metal is rhombohedral Sb.", "doubts": ["Some of these results are doubtful; see the notes after them."], "empty_sheet": {"cell": "Zr16S31", "unstrained_lattice_constant_A": 3.678, "faces_are_alike": false, "widest_straight_channel_radius_to_the_nuclei_A": 2.06, "cell_moment_muB": {"r²SCAN+rVV10": 0.0, "HSE06+rVV10": 0.0, "rev-vdW-DF2": 0.0, "RPBE": 0.0}, "highest_filled_and_lowest_empty_level_from_the_upper_vacuum_eV": {"r²SCAN+rVV10": [-5.3, -5.15], "HSE06+rVV10": [-5.33, -5.0]}, "about": "This is the lowest form that was found from starts near the plain cut. One whose atoms have hopped to other sites could be lower.", "largest_move_as_the_opening_relaxed_A": 0.44}, "free_atom_moment_muB": {"r²SCAN+rVV10": 3.0, "HSE06+rVV10": 3.0, "rev-vdW-DF2": 3.0, "RPBE": 3.0}, "energies": {"barrier_from_above_eV": {"r²SCAN+rVV10": 3.86, "HSE06+rVV10": 3.73, "rev-vdW-DF2": 3.35, "RPBE": 3.25}, "barrier_from_below_eV": {"r²SCAN+rVV10": 1.67, "HSE06+rVV10": 1.36, "rev-vdW-DF2": 1.73, "RPBE": 1.87}, "binding_energy_eV": {"r²SCAN+rVV10": 2.94, "HSE06+rVV10": 3.23, "rev-vdW-DF2": 2.81, "RPBE": 1.88}, "top_over_the_free_atom_eV": {"r²SCAN+rVV10": 0.92, "HSE06+rVV10": 0.5, "rev-vdW-DF2": 0.54, "RPBE": 1.38}, "deepest_minimum_over_the_solid_metal_eV": {"r²SCAN+rVV10": -0.15}, "top_over_the_solid_metal_eV": {"r²SCAN+rVV10": 3.71}, "deepest_minimum_over_an_adatom_on_the_perfect_sheet_eV": {"r²SCAN+rVV10": -2.39, "HSE06+rVV10": -2.72, "rev-vdW-DF2": -2.04, "RPBE": -1.62}, "top_over_an_adatom_on_the_perfect_sheet_eV": {"r²SCAN+rVV10": 1.47, "HSE06+rVV10": 1.01, "rev-vdW-DF2": 1.31, "RPBE": 1.63}}, "agreement": {"barrier_from_above": "The 4 functionals span 0.61 eV (16% of r²SCAN+rVV10's value), and agree on the sign.", "binding_energy": "The 4 functionals span 1.35 eV (46% of r²SCAN+rVV10's value), and agree on the sign.", "top_over_the_free_atom": "The 4 functionals span 0.88 eV (96% of r²SCAN+rVV10's value), and agree on the sign."}, "rates": {"about": "log₁₀ of the passages a second of an atom at the upper landing, by Arrhenius's law with an assumed, and not calculated, attempt frequency of 10¹³ per second. It leaves out getting away on the far side, and the atom's leaving by easier ways.", "at_100_C": {"r²SCAN+rVV10": -39.1, "HSE06+rVV10": -37.4, "rev-vdW-DF2": -32.2, "RPBE": -30.9, "spread_in_decades": 8.2}, "at_400_C": {"r²SCAN+rVV10": -15.9, "HSE06+rVV10": -14.9, "rev-vdW-DF2": -12.1, "RPBE": -11.3, "spread_in_decades": 4.6}}, "landing_from_above": {"height_A": 2.04, "nearest_neighbours_A": {"Zr": [2.98, 2.98, 3.06]}, "guest_hirshfeld_moment_muB": 0.51, "guest_bader_charge_e": -0.6, "largest_move_of_a_sheet_atom_A": 0.38, "cell_moment_muB": {"r²SCAN+rVV10": 1.0, "HSE06+rVV10": 1.0, "rev-vdW-DF2": 1.0, "RPBE": 1.0}, "highest_filled_and_lowest_empty_level_from_the_upper_vacuum_eV": {"r²SCAN+rVV10": [-5.85, -5.43], "HSE06+rVV10": [-6.07, -5.3]}}, "landing_from_below": {"height_A": -3.01, "nearest_neighbours_A": {"S": [2.48, 2.48], "Zr": [2.98]}, "guest_hirshfeld_moment_muB": 0.01, "guest_bader_charge_e": 0.63, "largest_move_of_a_sheet_atom_A": 0.21, "cell_moment_muB": {"r²SCAN+rVV10": 1.0, "HSE06+rVV10": 1.0, "rev-vdW-DF2": 1.0, "RPBE": 1.0}, "about_the_moments": "On the finer k-mesh r²SCAN+rVV10 gives the cell 1.22 μB, so these moments, and the splitting of any levels, come partly from the coarser one.", "highest_filled_and_lowest_empty_level_from_the_upper_vacuum_eV": {"r²SCAN+rVV10": [-5.29, -5.18], "HSE06+rVV10": [-5.32, -5.02]}}, "top_of_the_path": {"height_A": -1.14, "nearest_neighbours_A": {"S": [2.6, 2.6], "Zr": [2.87, 3.1, 3.11]}, "guest_hirshfeld_moment_muB": 0.01, "guest_bader_charge_e": -0.2, "sheet_bonds_opened": ["S–Zr from 2.54 to 4.29 Å", "S–Zr from 2.54 to 4.29 Å"], "largest_move_of_a_sheet_atom_A": 1.31, "cell_moment_muB": {"r²SCAN+rVV10": 1.0, "HSE06+rVV10": 1.0, "rev-vdW-DF2": 1.0, "RPBE": 1.0}, "highest_filled_and_lowest_empty_level_from_the_upper_vacuum_eV": {"r²SCAN+rVV10": [-5.44, -5.1], "HSE06+rVV10": [-5.62, -4.97]}, "energy_of_bending_the_sheet_alone_eV": 4.49}, "path": {"about": "From above to below, in r²SCAN+rVV10, without the finer mesh. Energies count from the landing from above, and the images' include the smearing's entropy.", "steps": [{"minimum_eV": 0.0, "height_A": 2.04, "nearest_neighbours_A": {"Zr": [2.98, 2.98, 3.06]}}, {"hop": "climbed", "top_eV": 3.25, "images_height_A": [2.04, 1.54, 0.58, 0.19, -1.14, -2.14, -2.5, -3.06, -3.01], "images_eV": [0.0, 1.12, 2.41, 2.14, 3.25, 2.17, 1.96, 1.81, 1.53], "images_cell_moment_muB": [1.0, 1.0, 1.0, 1.0, 1.0, 1.0, 1.0, 1.0, 1.0], "its_dips_relaxed": [{"minimum_eV": 2.07, "height_A": 0.34, "nearest_neighbours_A": {"S": [2.46, 2.46], "Zr": [3.01, 3.17, 3.17]}}]}, {"minimum_eV": 1.53, "height_A": -3.01, "nearest_neighbours_A": {"S": [2.48, 2.48], "Zr": [2.98]}}], "crosses_this_far_from_the_axis_A": 1.1, "higher_paths_tops_eV": [3.43]}, "structures": {"about": "Cartesian positions in Å, from r²SCAN+rVV10, of the guest and of 24 of the sheet's atoms about its way.", "cell": [[14.714, 0.0, 0.0], [-7.357, 12.742, 0.0], [0.0, 0.0, 17.0]], "empty": ["Zr -2.12 1.22 -0.30", "S -1.79 -1.03 -1.42", "Zr -3.71 4.32 0.07", "S -1.84 3.08 1.37", "S -3.85 2.22 -1.59", "Zr 0.00 -2.44 -0.30", "S 1.75 -3.13 1.37", "S 0.00 -4.44 -1.59", "Zr 2.12 1.22 -0.30", "S 3.59 0.05 1.37", "S 1.79 -1.03 -1.42", "Zr 0.00 4.25 0.01", "S 1.84 3.08 1.37", "S 0.00 2.06 -1.42", "S -1.85 5.32 -1.41", "Zr 3.68 -2.12 0.01", "S 3.85 2.22 -1.59", "S 1.85 5.32 -1.41", "Zr -5.59 1.06 0.07", "S -3.59 0.05 1.37", "S -5.53 -1.05 -1.41", "Zr -3.68 -2.12 0.01", "S -1.75 -3.13 1.37", "S -3.68 -4.26 -1.41"], "landing_from_above": ["Sb 0.00 0.12 1.99", "Zr -1.87 1.06 -0.14", "S -1.84 -1.08 -1.47", "Zr -3.67 4.23 0.06", "S -1.80 3.15 1.42", "S -3.74 2.18 -1.45", "Zr 0.00 -2.15 -0.06", "S 1.83 -3.13 1.44", "S 0.00 -4.28 -1.40", "Zr 1.87 1.06 -0.14", "S 3.68 -0.01 1.40", "S 1.84 -1.08 -1.47", "Zr 0.00 4.27 -0.03", "S 1.80 3.14 1.42", "S 0.00 2.12 -1.50", "S -1.86 5.30 -1.44", "Zr 3.70 -2.12 0.00", "S 3.74 2.18 -1.45", "S 1.86 5.30 -1.43", "Zr -5.52 1.06 0.02", "S -3.68 -0.01 1.40", "S -5.52 -1.06 -1.46", "Zr -3.70 -2.12 0.01", "S -1.83 -3.13 1.44", "S -3.66 -4.27 -1.42"], "landing_from_below": ["Sb -1.16 0.67 -3.17", "Zr -2.20 1.27 -0.43", "S -1.65 -1.08 -1.48", "Zr -3.75 4.31 0.10", "S -1.82 3.05 1.29", "S -4.02 2.33 -1.58", "Zr 0.13 -2.49 -0.19", "S 1.83 -3.16 1.47", "S 0.02 -4.44 -1.54", "Zr 2.22 1.14 -0.20", "S 3.65 0.00 1.47", "S 1.82 -1.05 -1.39", "Zr -0.05 4.36 -0.02", "S 1.76 3.06 1.31", "S 0.10 1.97 -1.48", "S -1.89 5.32 -1.45", "Zr 3.72 -2.15 0.04", "S 3.86 2.20 -1.54", "S 1.84 5.30 -1.45", "Zr -5.61 1.09 0.10", "S -3.55 0.05 1.29", "S -5.55 -1.02 -1.45", "Zr -3.79 -2.13 -0.03", "S -1.77 -3.06 1.31", "S -3.67 -4.25 -1.46"], "top_of_the_path": ["Sb -0.97 0.57 -1.22", "Zr -2.74 1.58 0.80", "S -2.06 -1.70 -1.88", "Zr -3.66 4.44 -0.07", "S -1.75 3.59 1.65", "S -3.87 2.23 -1.35", "Zr 0.00 -2.30 -0.51", "S 1.70 -3.04 1.28", "S -0.01 -4.48 -1.56", "Zr 1.99 1.14 -0.51", "S 3.48 0.04 1.28", "S 2.02 -1.17 -1.71", "Zr 0.09 4.28 -0.04", "S 1.82 2.97 1.32", "S 0.45 2.64 -1.88", "S -1.79 5.35 -1.47", "Zr 3.68 -2.12 -0.09", "S 3.88 2.25 -1.56", "S 2.01 5.37 -1.38", "Zr -5.67 0.95 -0.08", "S -3.98 -0.28 1.64", "S -5.53 -1.12 -1.47", "Zr -3.66 -2.22 -0.04", "S -1.66 -3.06 1.31", "S -3.64 -4.42 -1.38"]}, "notes_on_the_results": {"doubts": ["The finer k-mesh moved r²SCAN+rVV10's binding energy from 2.45 to 2.94 eV, so it probably depends on the cell's size too.", "The finer k-mesh moved r²SCAN+rVV10's barrier from 3.25 to 3.86 eV, so it probably depends on the cell's size too."]}, "run_times": ["relaxation with r²SCAN+rVV10 in our DFT code (3 atoms): 7 s on 8 vCPUs (AMD EPYC).", "starting structures, relaxed by the learned potential PET-MAD-S 1.6 (47 atoms): 32 s on 4 vCPUs (AMD EPYC).", "r²SCAN+rVV10 relaxations in our DFT code, with searches for lower electronic states, 25 runs (47 to 48 atoms): 45 to 244 s each on 16 vCPUs (AMD EPYC, AMD EPYC 9755, Intel Xeon).", "a search for resting places and paths, by the learned potential PET-MAD-S 1.6 (48 atoms): 511 s on 8 vCPUs (AMD EPYC).", "r²SCAN+rVV10 climbing elastic band in our DFT code, with a search for lower electronic states at its top, 2 runs (48 atoms): 1,002 to 1,317 s each on 16 vCPUs (Intel Xeon).", "single points in our DFT code, with searches for lower electronic states, by r²SCAN+rVV10, rev-vdW-DF2, RPBE, 5 runs (1 to 48 atoms): 32 to 796 s each on 16 vCPUs (AMD EPYC, Intel Xeon).", "HSE06+rVV10 single point in our DFT code, started from r²SCAN+rVV10's, with searches for lower electronic states, 3 runs (48 atoms): 22 to 59 s each on one H100.", "single points in our DFT code, with searches for lower electronic states, by r²SCAN+rVV10 (47 atoms): 57 s on 16 vCPUs (AMD EPYC).", "HSE06+rVV10 single point in our DFT code, started from r²SCAN+rVV10's, with searches for lower electronic states, 2 runs (1 to 47 atoms): 19 to 36 s each on one H200.", "r²SCAN+rVV10 relaxation of the solid metal in our DFT code (2 atoms): 20 s on 8 vCPUs (AMD EPYC)."]}